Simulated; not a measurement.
{"formula": "Cu2FeSiS4", "space_group": "Pmn2_1", "property": "spontaneous polarisation and its reversal", "method": {"name": "r²SCAN, with a search for a non-polar structure from which the Berry phase could be followed, at 0 K", "program": "The DFT code, with our own scripts for that search", "known_error": "The error of these figures isn't known, since our tests against measurement counted no such run."}, "notes": ["The remaining notes are on the crystal's structure and ground state.", "r²SCAN can choose the wrong magnetic order, or give one to a crystal that really has none."], "caution": "The crystal's structure or ground state is in some doubt; see the notes after the results.", "values": {"spontaneous_polarisation_μC_per_cm2": null, "switching_barrier_upper_bound_meV_per_atom": null, "polar_well_depth_upper_bound_meV_per_atom": null, "ideal_switching_field_upper_bound_MV_per_cm": null}, "structure": {"cell": {"a": 7.388, "b": 6.343, "c": 6.106}, "sites": [["Cu", "4b", 0.2483, 0.1737, 0], ["Fe", "2a", 0, 0.3442, 0.4879], ["Si", "2a", 0, 0.6707, 0.9896], ["S", "2a", 0, 0.3523, 0.8717], ["S", "2a", 0, 0.6789, 0.3422], ["S", "4b", 0.2372, 0.832, 0.8726]], "relaxed_in": "r²SCAN", "starting_structure": "a calculated one from the Materials Project"}, "ground_state": {"method": "r²SCAN", "program": "dft", "energy_above_hull_meV_per_atom": 0, "magnetic_order": "antiferromagnetic"}, "notes_on_the_results": {"notes": ["No polarisation or barrier is given. The reference is a non-polar structure halfway to the reversed crystal, but it came out with no gap, or one under 0.15 eV, which in a magnet may be a failing of the calculation. Routes that move the atoms far, as a large turn of a group does, or that shear the cell much, as sliding layers do, aren't tried.", "Relaxed with its symmetry held, the reference has space group P2/c, and came out 265 meV per atom above the crystal.", "With its own axes and origin, it has a = 5.734 Å, b = 6.56 Å, c = 9.451 Å and beta = 126.5°, with Cu at 4g (0.1407, 0.1778, 0.0079), Fe at 2e (0, 0.3399, 0.25), Si at 2f (0.5, 0.6713, 0.25), S at 2e (0, 0.6786, 0.25), S at 2f (0.5, 0.351, 0.25) and S at 4g (0.285, 0.157, 0.5145).", "The calculations for this reference didn't settle, so no depth is given for the polar well.", "The remaining notes are on the crystal's structure and ground state.", "Without a U, the gap in r²SCAN of a compound with moments on an open d shell can be several times too narrow."]}, "run_times": {"this_property": ["r²SCAN relaxation, 2 runs (32 atoms, spin-polarised): 8.0 min (32 k-points, 24 steps) and 8.5 min (168 k-points, 6 steps) on 16 vCPUs (AMD EPYC).", "r²SCAN single point, 2 runs (32 atoms, spin-polarised): 63 s (75 k-points) and 1.8 min (168 k-points) on 16 vCPUs (AMD EPYC).", "Together these used 5.2 vCPU-hours."]}}